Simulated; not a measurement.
{"formula": "Cs3Sn2Br5Cl2", "space_group": "I4/mmm", "property": "electric field gradients and quadrupole couplings", "method": {"name": "r²SCAN+rVV10", "program": "dft", "known_error": "In our tests on 74 crystals, 83 quadrupole couplings of various elements lay typically 10% from the measured ones, and within 25% four times in five, though small ones can be far off."}, "notes": ["The gradients are for atoms at rest. Vzz is the tensor's principal value of largest size. A coupling is the size of eQVzz/h, for the isotope's tabulated quadrupole moment Q (Stone, IAEA, INDC(NDS)-0833, 2021). A site's number counts its element's sites in the structure's order.", "Spin–orbit coupling is left out, which can move the gradients at and beside Sn. In our tests it moved some heavy elements' by next to nothing, and Bi's in Bi₂Se₃ by over half.", "The remaining notes are on the crystal's structure and ground state.", "With spin–orbit coupling a gap in r²SCAN+rVV10 is usually too narrow, so it needn't be nearer the real one than the gap without."], "caution": "The crystal's structure or ground state is in some doubt; see the notes after the results.", "structure": {"cell": {"a": 5.774, "c": 28.54}, "sites": [["Cs", "2a", 0, 0, 0], ["Cs", "4e", 0, 0, 0.1827], ["Sn", "4e", 0, 0, 0.3962], ["Br", "2b", 0, 0, 0.5], ["Br", "8g", 0, 0.5, 0.0994], ["Cl", "4e", 0, 0, 0.3008]], "relaxed_in": "r²SCAN+rVV10", "starting_structure": "a calculated one from the Alexandria database"}, "values": {"sites": {"Cs1": {"Vzz_1e21_V_per_m2": 1.52, "asymmetry": 0.0, "isotope": "133Cs", "quadrupole_coupling_size_MHz": 0.126, "highest_NQR_line_MHz": 0.027}, "Cs2": {"Vzz_1e21_V_per_m2": -4.32, "asymmetry": 0.0, "isotope": "133Cs", "quadrupole_coupling_size_MHz": 0.359, "highest_NQR_line_MHz": 0.077}, "Sn": {"Vzz_1e21_V_per_m2": -0.079, "asymmetry": 0.0}, "Br1": {"Vzz_1e21_V_per_m2": 18.2, "asymmetry": 0.0, "isotope": "79Br", "quadrupole_coupling_size_MHz": 136, "highest_NQR_line_MHz": 68.1}, "Br2": {"Vzz_1e21_V_per_m2": 21.7, "asymmetry": 0.1, "isotope": "79Br", "quadrupole_coupling_size_MHz": 162, "highest_NQR_line_MHz": 81.2}, "Cl": {"Vzz_1e21_V_per_m2": 6.05, "asymmetry": 0.0, "Vzz_axis": "along c (towards a neighbouring Sn)", "isotope": "35Cl", "quadrupole_coupling_size_MHz": 11.9, "highest_NQR_line_MHz": 5.97}}}, "ground_state": {"method": "r²SCAN+rVV10", "program": "dft", "energy_above_hull_meV_per_atom": 28, "magnetic_order": "none"}, "notes_on_the_results": {"notes": ["By Löwdin's projections, Cl's p orbital along the axis of Vzz holds 1.73 electrons, and the two across it 1.89 each on average. These counts move charge from anions to cations, so they compare only between sites with like neighbours, and to about 0.03 electron. In our tests an imbalance of under 0.2 electron followed the gradient poorly.", "The remaining notes are on the crystal's structure and ground state.", "At its size, the gap in r²SCAN+rVV10 is typically 20 to 40% too narrow, by our tests, and can be under half the real one."]}, "run_times": {"this_property": ["r²SCAN+rVV10 single point with electric field gradients (12 atoms, 100 k-points): 23 s on 4 vCPUs (Intel Xeon).", "r²SCAN+rVV10 single point (12 atoms, 100 k-points): 23 s on 4 vCPUs (AMD EPYC).", "Together these used 3.1 vCPU-minutes."]}}